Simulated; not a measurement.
{"formula": "Ca4O(PO4)2", "space_group": "P2_1", "property": "surface energy and band edges", "of": {"face": "(0 1 1)", "terminations": ["O, with CaO (out of Ca2OP) at 0.34 Å, O at 0.77 Å, CaO at 0.92 Å, Ca at 1.20 Å, P at 1.32 Å, CaOP at 1.47 Å, 2 O (out of 3 O) at 1.77 Å and 2 O at 1.94 Å beneath it as cut", "O (out of 3 O), with CaP (out of Ca2OP) at 1.49 Å, O at 1.61 Å and 2 O at 1.92 Å beneath it as cut"]}, "method": {"name": "r²SCAN on a slab", "program": "dft"}, "notes": ["The cut isn't flat, but goes round some atoms.", "The cut breaks 22.5 Ca–O (2.28 to 2.84 Å) bonds per nm², for the two new faces together.", "The slab's two sides differ, so its energy and stress are their means, and any pair of numbers is in the order of the terminations.", "The slab is bare and stoichiometric. A learned potential (PET-OMat) chose its cut.", "The remaining notes are on the crystal's structure and ground state.", "The gap in r²SCAN is typically 20 to 30% too narrow, by our tests."], "caution": "Some of these results are doubtful; see the notes after them.", "values": {"mean_surface_energy_J_per_m2": null, "ionisation_energy_eV": null, "electron_affinity_eV": null}, "structure": {"cell": {"a": 6.999, "b": 11.944, "c": 9.432, "beta": 90.85}, "sites": [["Ca", "2a", 0.0133, 0, 0.3628], ["Ca", "2a", 0.0324, 0.7748, 0.8935], ["Ca", "2a", 0.2301, 0.2348, 0.4683], ["Ca", "2a", 0.248, 0.5098, 0.0127], ["Ca", "2a", 0.2583, 0.0395, 0.7436], ["Ca", "2a", 0.2708, 0.7312, 0.2526], ["Ca", "2a", 0.4675, 0.2297, 0.1027], ["Ca", "2a", 0.4867, 0.9848, 0.4127], ["P", "2a", 0.2319, 0.3229, 0.7852], ["P", "2a", 0.239, 0.008, 0.0895], ["P", "2a", 0.2368, 0.4726, 0.3198], ["P", "2a", 0.2904, 0.7571, 0.6248], ["O", "2a", 0.0425, 0.2985, 0.7064], ["O", "2a", 0.0797, 0.5491, 0.2612], ["O", "2a", 0.0825, 0.958, 0.9929], ["O", "2a", 0.096, 0.6955, 0.6263], ["O", "2a", 0.1653, 0.1172, 0.1596], ["O", "2a", 0.2089, 0.4347, 0.4745], ["O", "2a", 0.2288, 0.2952, 0.9446], ["O", "2a", 0.2309, 0.0592, 0.5099], ["O", "2a", 0.2476, 0.3655, 0.227], ["O", "2a", 0.2645, 0.6932, 0.0156], ["O", "2a", 0.2705, 0.4509, 0.774], ["O", "2a", 0.2901, 0.9293, 0.2137], ["O", "2a", 0.2891, 0.8419, 0.75], ["O", "2a", 0.3276, 0.8143, 0.4835], ["O", "2a", 0.3851, 0.2528, 0.7113], ["O", "2a", 0.4137, 0.0373, -0.0014], ["O", "2a", 0.4218, 0.5406, 0.314], ["O", "2a", 0.4585, 0.6748, 0.6578]], "relaxed_in": "r²SCAN", "starting_structure": "a measured one from the Crystallography Open Database", "slab": {"atoms": 180, "thickness_A": 22.2, "surface_cell": {"a": 7.0, "b": 15.22, "gamma": 90.5}}}, "ground_state": {"method": "r²SCAN", "program": "dft", "energy_above_hull_meV_per_atom": 0, "magnetic_order": "none"}, "notes_on_the_results": {"notes": ["As cut, the slab has an electric field inside, from a polar cut or from charge that passes between its sides, and it wasn't relaxed. Another termination of this face needn't have one. Such a field tilts a slab's levels, and makes its energy depend on its thickness. So its figures are unreliable, and none is given as a value."], "on_the_method": {"known_error": "None applies, since it gives no value."}}, "run_times": {"this_property": ["The learned potential PET-OMat, first guess at the structure, which DFT may not use (60 atoms): 19 s on 4 vCPUs (AMD EPYC).", "The learned potential PET-OMat, screening and relaxations of candidate slabs, 7 runs: from 8 s (at most 128 atoms) to 19 min (at most 200 atoms, 5 faces) on 16 vCPUs, summing to 66 min.", "r²SCAN relaxation in a fixed cell, 6 runs (cell with vacuum): from 72 s (120 atoms, 4 k-points, 6 steps) to 4.6 min (180 atoms, 6 k-points, 7 steps) on 16 vCPUs (AMD EPYC), summing to 15 min.", "r²SCAN single point, 24 runs: from 21 s (60 atoms, 3×3×3 k-mesh) to 13 min (180 atoms, 32 k-points, cell with vacuum) on 16 vCPUs (AMD EPYC), summing to 77 min.", "r²SCAN single point (300 atoms, 24 k-points, cell with vacuum): 28 min on 32 vCPUs (Intel Xeon).", "r²SCAN single point with band energies, 5 runs: from 13 s (60 atoms, 8 k-points, bands at 1 k-point) to 5.6 min (180 atoms, 6 k-points, bands at 12 k-points, cell with vacuum) on 16 vCPUs (AMD EPYC), summing to 17 min.", "HSE06 single point (60 atoms, 8 k-points): 37 s on 32 vCPUs (AMD EPYC).", "HSE06 single point, 3 runs (120 atoms, 4 k-points, cell with vacuum): 3.5 to 4.7 min each on 16 vCPUs (AMD EPYC), summing to 13 min.", "Together these used 65 vCPU-hours.", "These runs were for 7 cuts of its faces together."]}}